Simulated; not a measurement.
{"formula": "RhBiAs", "space_group": "P2_1/c", "property": "optical response and colour of a metal", "method": {"name": "r²SCAN", "program": "dft", "known_error": "In our tests on 21 metals, its reflectance near 633 nm missed the measured one by 4 percentage points in the median, but by 19 to 28 in copper, TiN and AuAl₂, and in an earlier test by 38 in VN."}, "notes": ["The spectrum is that of independent particles, without local fields or spin–orbit coupling. The free electrons' damping isn't calculated, but taken as 0.1 eV. The transitions between bands are smeared by 0.1 eV, and their lifetimes, which would smooth peaks and dips, are left out.", "A reflectance is a flat surface's at normal incidence, and the colour is that of its mirror reflection in daylight. They and ε are means over polarisations. The film is free-standing and has that mean ε, and the sunlight is AM1.5G. The sphere is far smaller than the wavelength, and a value for a range is a mean over photon energy."], "caution": "Some of these results are doubtful; see the notes after them.", "structure": {"cell": {"a": 6.537, "b": 6.472, "c": 6.566, "beta": 114.91}, "sites": [["Rh", "4e", 0.2052, 0.0154, 0.2037], ["Bi", "4e", 0.3452, 0.6302, 0.138], ["As", "4e", 0.1488, 0.1403, 0.832]], "relaxed_in": "r²SCAN", "starting_structure": "a calculated one from the Alexandria database"}, "values": {"unscreened_plasma_energy_of_free_electrons_eV": null, "polarisation_of_plasmon_and_onset": "none, as they are those of the mean ε", "lowest_plasmon_eV": null, "interband_onset_eV": null, "reflectance_percent": {"450 nm": 56, "550 nm": 55, "633 nm": 53, "650 nm": 53}, "permittivity_at_633_nm": {"ε1": 19, "ε2": 26}, "interband_ε2": {"0.5 eV": 21, "0.75 eV": 23, "1 eV": 24, "1.25 eV": 25, "1.5 eV": 23, "2 eV": 27, "3 eV": 27, "5 eV": 9.2}, "colour_CIELAB": {"L*": 79, "a*": -1, "b*": -1, "C*": 1}, "sunlight_absorbed_by_an_opaque_piece_percent": 46, "daylight_through_a_10_nm_film_percent": 14, "width_of_hyperbolic_range_eV": 0.0, "absorption_of_a_small_sphere_in_water_um2_per_um3": {"400 to 700 nm": 7.8, "700 to 1350 nm": 2.8}, "mean_interband_ε2_from_800_to_2500_nm": 23}, "ground_state": {"method": "r²SCAN", "program": "dft", "energy_above_hull_meV_per_atom": 0, "magnetic_order": "none"}, "notes_on_the_results": {"notes": ["In this method it is a semimetal, whose few free carriers depend on how the Fermi level is smeared. Their plasma energy comes out about 1.0 eV (1.1 along b, 1.1 at 23° from c and 0.6 at 48° from a), which is too rough to count as a value, and the plasmon gets none either.", "Up to 8 eV, the mean ε₂ of the transitions between bands has a local peak of 30 at 2.4 eV. It is already over 1 at 0.3 eV, the lowest energy that is looked at, so no onset is given.", "The absorption of a small sphere of it in water has no strong, clear peak between 0.5 and 5 eV, but rises to 58 μm² per μm³ by 5 eV. The sphere's plasmon needs ε₁ near −3.5 and a small ε₂.", "From 3.08 eV to 3.24 eV, ε₁ is negative for one polarisation and positive for another. But to count as hyperbolic it has to be larger in size than ε₂ in both, and no such range is 0.05 eV wide. Within that stretch it comes nearest at 3.15 eV, where ε is −1.6 + 25i along b and 1.3 + 25i at 9° from a.", "The remaining notes are on the crystal's structure and ground state.", "The ground state's bands, in r²SCAN, touch or overlap only slightly, and that functional can close a real gap."]}, "run_times": {"this_property": ["r²SCAN single point with independent-particle optics (12 atoms, 240 k-points, 120-point k-mesh for the optics, 186 bands, k·p interpolation between the k-points): 43 s on 16 vCPUs (AMD EPYC)."]}}